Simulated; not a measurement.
{"title": "H₂O breaking the Si–Si chain bond of (*Si)(*SiH)₂Si(CH₃), on Si(110), with one H on each top Si atom", "sort": "cleavage of a chain bond", "process": "chemical etching, by neutral molecules or atoms in a vacuum, with no ions, light or solvent", "equation": "(*Si)(*SiH)₂Si(CH₃) + H₂O(g) → (*Si)(*SiH)Si(CH₃)(OH) + *SiH₂", "notation": "A star marks an atom that is bound to the rest of the solid, a dot a dangling bond, and (g) one molecule or atom in the gas.", "surface": "Si(110), with one H on each top Si atom. On the reacting Si atom, CH₃ took the place of H.", "molecules": ["H₂O, water"], "series": [{"series": "A molecule breaks one of a surface atom's bonds (the proton's relay: none; the surface: Si(110), with one H on each top Si atom; the site: 1; the bond: to *SiH (a chain bond); the atom's end groups: (CH₃); the atom's bonds to the solid: 3)", "what_changes": "the etchant", "here": "H₂O"}, {"series": "A molecule breaks one of a surface atom's bonds (the etchant: H₂O; the proton's relay: none; the surface: Si(110), with one H on each top Si atom; the site: 1; the bond: to *SiH (a chain bond); the atom's bonds to the solid: 3)", "what_changes": "the atom's end groups", "here": "(CH₃)"}, {"series": "A molecule breaks one of a surface atom's bonds (the etchant: H₂O; the proton's relay: none; the atom's end groups: (CH₃); the atom's bonds to the solid: 3; the kind of bond: one to the solid)", "what_changes": "the surface and its site", "here": "Si(110), with one H on each top Si atom; site 1; (*Si)(*SiH)₂Si(CH₃); bond to *SiH (a chain bond)"}], "method": {"slab": "The slab was cut from the bulk crystal, with 5 atomic layers and an H-capped back. The lowest layer and its H are held. For this record DFT relaxed all but the 24 held atoms of the slab's 87 (Si₆₀CH₂₆), in a periodic cell of 11.53 by 10.87 Å at 90° (1.25 nm²) that is 25 Å high. The cell's sides and the held atoms' places were set beforehand, with our DFT code, another plane-wave PAW code.", "dft": "Plane-wave PAW DFT in VASP 6.6.1, with a cutoff of 500 eV, a 2×2 mesh of k-points shifted from Γ by 0.5 and 0.5 of a step, Gaussian smearing of 0.01 eV and a dipole correction. Each gas is one molecule in a box, at the same cutoff. The PAW datasets are VASP's C_GW_new, H_GW, O_GW_new and Si, whose projectors are applied in real space on slabs. Structures were converged on r²SCAN+rVV10's own forces, to 0.03 eV/Å unless a doubt says otherwise, by our optimiser, in which a learned potential only chooses the next point. A few later relaxations took BFGS steps instead. Each energy is then a single point from a fresh start, with its total moment held at a whole number. Where a closed shell on a slab had orbitals that polarise easily, or a narrow gap, a start with opposed moments was tried too, and a triplet if that won, if the gap was narrow or, in r²SCAN+rVV10, if one atom had filled and empty levels close together. A molecule with a small gap was tried at other total moments. Other methods began from r²SCAN+rVV10's moments, and on a slab kept an open shell's total. The lowest state is given, and that search can miss a lower one. The values in HSE06-D3(BJ), rev-vdW-DF2 and RPBE are such single points on r²SCAN+rVV10's structures, and not those methods' own minima or saddles. RPBE has no dispersion term, so can put a state that dispersion binds, as it does a large adsorbed molecule, far too high. Short launches in RPBE start each run, seed its spins, and print the charges of r²SCAN+rVV10's orbitals, which they then hold still. Their energies and forces, of which VASP can warn, aren't used. HSE06's exact exchange is on VASP's coarser grid (PRECFOCK = Fast), which by an estimate puts about 1% of such cases off by 0.02 to 0.05 eV, or over 10% of a small value.", "search": "Paths were searched with the potential PET-MAD (PET-MAD-S 1.6, learned from r²SCAN without spin), with D3(BJ) added. From 2 choices of reacting atoms it relaxed 143 poses with the bonds half made, tried to climb from 19 of them to saddles, and drove the bonds from 10 other starts, and found 8 paths, repeats included. 2 of the lowest paths were then tried in DFT. The record gives one that runs downhill from the gas if there is one, and otherwise the lowest, preferring those without side reactions. Each saddle has a negative curvature in DFT, and was followed down on both sides. A lower path, or another reaction altogether, may exist. Any barrier between the gas and the path's start wasn't searched for in DFT. Beside those counts, a second search from 35 new starts, with another learned potential, offered DFT one further path. The path that is given came from it. The lowest product was also sought by a second search, from new starts.", "clusters": "A value “on a cluster” is the slab's in HSE06-D3(BJ), plus the named method's less HSE06-D3(BJ)'s on CH18OSi6, which is cut from each structure around the reacting atoms, with H on its 10 cut bonds. A gas is its own cluster. Those runs are PySCF's, all-electron and scalar-relativistic (X2C), with density fitting and no counterpoise correction. The functionals are in x2c-TZVPPall with added diffuse functions, and the VV10 and rVV10 terms are evaluated on densities that were converged without them. CCSD(T) is on restricted Hartree–Fock orbitals in x2c-TZVPPall, with a frozen core, and without the empty natural orbitals that MP2 and HSE06 hardly fill. MP2 adds those orbitals and the step to x2c-QZVPPall with diffuse functions, without extrapolating. Whatever the cluster leaves out, such as most of a molecule's binding by dispersion, stays the hybrid's. As a test of the cut, the change from r²SCAN+rVV10 to HSE06-D3(BJ) in the barrier differs by 0.01 eV between cluster and slab, or 1% of that value. In six steps of deposition, ωB97M-V's values on a cluster lay a mean 0.07 eV (6%) from its values on the whole slab in our DFT code, mostly binding more, and 0.19 eV (25%) for one adsorption.", "zero_point_terms": "They are harmonic, from the vibrations of 16 atoms at and around the reacting bonds, with all the others held. DFT's are from central differences of 0.03 Å, which soften the turning of an X–H, so that a free H₂'s or HF's reads up to about 200i cm⁻¹. "}, "known_errors": ["Where 17 saddles from the same search were set against experiments, mostly for small molecules on silicon and metals, r²SCAN+rVV10's energy from the gas was off by 0.38 eV on average (70% of their mean size), and too low in 16. Against seven measured activation energies of eliminations from silanes, halodisilanes and germanes in the gas, r²SCAN+rVV10 with zero-point terms was off by 0.18 eV on average (8%), and missed our mark on the changes between like reactions (0.28 eV off, or about 100% of their mean size). On those molecules ωB97M-V (7%) and CCSD(T) (5%) met our marks. The highest step of one atom's removal didn't predict the measured activation energies of eight whole etches of Si and SiO₂, and missed our mark. Three of those, all by halogens or their atoms, had a stage for which no path to a stable product was found, and the other five were off by 0.8 eV on average (about 80%). These checks, and any counts of repeated searches, are from calculations in our DFT code, another code. The quickest 26 of 28 steps that were searched afresh in both codes had the same sort of outcome, though in one a search found only a part of the path. Their r²SCAN+rVV10 barriers and other energies differed by a mean 0.018 eV (under 2%), and by at most 0.05 eV but for two reaction energies (0.13 and 0.28 eV), whose searches probably found different products. The other 2 weren't compared.", "In a random 44 steps with a whole barrier, a harder search from another seed moved that by a mean 0.04 eV (3%), and lowered no highest saddle by over 0.05 eV, but in two it found only a barrier 0.3 or 0.5 eV (5 or 48%) higher. Of eight with a partial or stray path, it lowered one by 1.05 eV (75% of those barriers' mean). Of 11 with no barrier, it gave a saddle in one. ", "Energies are electronic ones, extrapolated to no smearing, with no zero-point, thermal or entropy terms and no spin–orbit coupling. They hold for this slab and coverage, and the slab's size wasn't varied for this case."], "reacting_bonds": {"mechanism_searched": "The reacting Si atom gains OH, and the Si atom from which it parts gains H.", "site_and_mechanism": "directly", "bonds_to_form": ["Si49–O88", "Si58–H89"], "bonds_to_break": ["O88–H89", "Si49–Si58"]}, "outcome": "One saddle was found on the path.", "values": [{"quantity": "barrier"}, {"quantity": "saddle's energy from the gas"}, {"quantity": "reverse barrier"}, {"quantity": "adsorption energy", "definition": "The energy of the adsorbed complex less that of the reactants apart. It's negative where the gas binds, before it reacts. Only places near the reacting sites were searched.", "eV": {"r²SCAN+rVV10": -0.18, "CCSD(T) on a cluster": -0.15, "HSE06-D3(BJ)": -0.17, "rev-vdW-DF2": -0.17, "RPBE": 0.03, "ωB97M-V on a cluster": -0.16}, "agreement": "The slab's 3 methods with dispersion agree on the sign, and span 0.01 eV, or 6% of r²SCAN+rVV10's value.", "zero_point_term_to_add_eV": {"r²SCAN+rVV10": 0.03}}, {"quantity": "reaction energy", "definition": "The energy of the path's end less that of the reactants apart. It's negative where the step releases energy. The product is the minimum in which this path ends, and may not be the lowest.", "eV": {"r²SCAN+rVV10": 0.68, "CCSD(T) on a cluster": 0.71, "HSE06-D3(BJ)": 0.79, "rev-vdW-DF2": 0.73, "RPBE": 1.36, "ωB97M-V on a cluster": 0.59}, "agreement": "The slab's 3 methods with dispersion agree on the sign, and span 0.11 eV, or 16% of r²SCAN+rVV10's value. RPBE, without dispersion, has the same sign as r²SCAN+rVV10.", "zero_point_term_to_add_eV": {"r²SCAN+rVV10": 0.05}}, {"quantity": "reaction energy to the lowest product found", "definition": "The same equation's energy, to the lowest product found, which was built from another form of it by exchanging the places of unlike groups on one or two atoms, and relaxed by DFT. No path to that product was calculated. This case's series take this value. Its route or site: directly. In it Si49 is bonded to O88, C84, Si56 and Si46; Si58 is bonded to H89, H81, Si40 and Si51; O88 is bonded to H90 and Si49; H89 is bonded to Si58.", "eV": {"r²SCAN+rVV10": 0.51, "HSE06-D3(BJ)": 0.64, "rev-vdW-DF2": 0.56, "RPBE": 1.21}, "agreement": "The slab's 3 methods with dispersion agree on the sign, and span 0.13 eV, or 25% of r²SCAN+rVV10's value. RPBE, without dispersion, has the same sign as r²SCAN+rVV10."}], "states": {"about": "All of these are r²SCAN+rVV10's, unless a key names another method. An atom's number is its place in the cell, and a bonded neighbour is any atom within about 1.3 times the sum of the covalent radii, which at a saddle can be a mere contact. Energies count from the surface before the step, with any arriving gas far away. An imaginary wavenumber is from DFT's curvature along a direction that the optimiser's model gave, so its size is roughly a lower limit. Stiff vibrations are the harmonic ones above 1300 cm⁻¹, of the atoms around the reacting bonds alone. A slab's gap and edges are those of the whole thin slab at its k-points, surface states and underside included, so they aren't the material's own. Those points omit Γ, so they can overstate even the slab's gap, and serve only to compare states. Where a molecule has no bound empty level, its LUMO is a state of its box. The dipole is the whole cell's, and is positive where its positive end is on top. Bader's charges are left out where their basins were doubtful, and on a slab with covalent bonds between like atoms, where their signs can mislead. Hirshfeld's are on another scale, and are usually several times smaller. ", "in_order": [{"state": "the surface before the step", "is": "a minimum", "lengths_Å": {"Si49–Si58": 2.34}, "stiff_vibrations_per_cm": [1433, 1434, 2135, 2137, 2140, 3018, 3102, 3117], "bonded_neighbours_Å": {"Si49": "C84 1.89, Si58 2.34, Si56 2.34, Si46 2.36", "Si58": "H81 1.50, Si40 2.34, Si49 2.34, Si51 2.35"}, "hirshfeld_charges_e": {"Si49": 0.11, "Si58": 0.06}, "gap_eV": {"r²SCAN+rVV10": 2.07, "HSE06-D3(BJ)": 2.51}, "band_edges_from_the_vacuum_eV": {"r²SCAN+rVV10": {"highest_filled": -5.19, "lowest_empty": -3.11}, "HSE06-D3(BJ)": {"highest_filled": -5.43, "lowest_empty": -2.92}}, "dipole_e_Å": 0.08}, {"state": "the arriving gas", "is": "a molecule of H₂O", "lengths_Å": {"O88–H89": 0.96}, "stiff_vibrations_per_cm": [1629, 3778, 3882], "bonded_neighbours_Å": {"O88": "H89 0.96, H90 0.96", "H89": "O88 0.96"}, "hirshfeld_charges_e": {"O88": -0.31, "H89": 0.15}, "homo_lumo_gap_eV": {"r²SCAN+rVV10": 7.19, "HSE06-D3(BJ)": 7.95}}, {"state": "the adsorbed complex", "is": "a minimum off the path, the lowest that was found with the gas whole, which may lie at another site", "energy_eV": -0.18, "lengths_Å": {"O88–H89": 0.96, "H89–H81": 2.01, "H90–H79": 2.1}, "bonded_neighbours_Å": {"H79": "Si56 1.50", "H81": "Si58 1.50", "O88": "H90 0.96, H89 0.96", "H89": "O88 0.96", "H90": "O88 0.96"}, "hirshfeld_charges_e": {"H79": -0.07, "H81": -0.07, "O88": -0.29, "H89": 0.13, "H90": 0.14}, "gap_eV": {"r²SCAN+rVV10": 2.07, "HSE06-D3(BJ)": 2.51}, "dipole_e_Å": -0.2}, {"state": "the path's start", "is": "a minimum", "energy_eV": -0.14, "lengths_Å": {"Si49–O88": 3.6, "Si58–H89": 3.02, "O88–H89": 0.96, "Si49–Si58": 2.35}}, {"state": "the saddle", "is": "a saddle", "energy_eV": 2.29, "lengths_Å": {"Si49–O88": 1.89, "Si58–H89": 1.67, "O88–H89": 1.43, "Si49–Si58": 2.72}, "angles_deg": {"H89–O88–Si49": 61, "Si58–Si49–O88": 83, "O88–H89–Si58": 179, "Si49–Si58–H89": 37}, "imaginary_wavenumber_per_cm": 888, "bonded_neighbours_Å": {"Si49": "H89 1.72, C84 1.87, O88 1.89, Si56 2.34, Si46 2.63, Si58 2.72", "Si58": "H81 1.51, H89 1.67, Si51 2.32, Si40 2.33, Si49 2.72", "O88": "H90 0.97, Si49 1.89", "H89": "Si58 1.67, Si49 1.72"}, "hirshfeld_charges_e": {"Si49": 0.23, "Si58": 0.08, "O88": -0.25, "H89": 0.01}, "gap_eV": {"r²SCAN+rVV10": 2.02, "HSE06-D3(BJ)": 2.45}, "dipole_e_Å": 0.02}, {"state": "the path's end", "is": "a minimum", "energy_eV": 0.68, "lengths_Å": {"Si49–O88": 1.69, "Si58–H89": 1.5, "O88–H89": 2.24, "Si49–Si58": 3.21}, "bonded_neighbours_Å": {"Si49": "O88 1.69, C84 1.89, Si56 2.37, Si46 2.43", "Si58": "H81 1.49, H89 1.50, Si40 2.30, Si51 2.32", "O88": "H90 0.96, Si49 1.69", "H89": "Si58 1.50"}, "hirshfeld_charges_e": {"Si49": 0.26, "Si58": 0.13, "O88": -0.26, "H89": -0.09}, "gap_eV": {"r²SCAN+rVV10": 2.03, "HSE06-D3(BJ)": 2.47}, "dipole_e_Å": 0.24}]}, "structures": {"about": "Positions in Å of the reacting groups and the atoms that hold them, with the vacuum along +z. The minima and saddles are r²SCAN+rVV10's. The slab is periodic in its plane, so two bonded atoms may be printed a cell apart.", "the path's start": "Si40 7.69 6.80 12.94; Si46 5.77 2.75 13.01; Si49 5.76 4.10 14.97; Si51 9.61 4.09 14.87; Si56 3.84 5.44 14.86; Si58 7.69 5.44 14.84; H81 7.77 6.35 16.03; C84 5.77 3.07 16.55; O88 5.82 5.97 18.04; H89 6.52 6.33 17.48; H90 5.11 6.62 17.95", "the path's end": "Si40 7.81 6.93 12.82; Si46 5.69 2.66 13.15; Si49 5.36 3.65 15.35; Si51 9.60 4.15 14.82; Si56 3.82 5.41 14.94; Si58 7.81 5.62 14.71; H81 7.60 6.44 15.93; C84 4.48 2.74 16.76; O88 6.81 3.86 16.18; H89 6.52 5.00 14.27; H90 6.86 3.38 17.01"}, "run_times": ["relaxations with the learned potential PET-MAD and D3(BJ) (87 atoms): 77 s on 8 vCPUs (AMD EPYC).", "search for the step's paths with the learned potential PET-MAD and D3(BJ) (90 atoms): 2,768 s on 16 vCPUs (AMD EPYC).", "starts for a second search with the learned potential PET-MAD and D3(BJ) (90 atoms): 307 s on 8 vCPUs (AMD EPYC).", "searches for saddles and their ends with a learned potential, and not DFT (90 atoms): 55 s on one shared H100.", "single points on a second search's paths with the learned potential PET-MAD and D3(BJ) (90 atoms): 27 s on 4 vCPUs (AMD EPYC).", "search for the lowest product with the learned potential PET-MAD and D3(BJ) (90 atoms): 237 s on 16 vCPUs (Intel Xeon).", "first guesses at the step's saddles with the learned potential PET-MAD and D3(BJ) (90 atoms): 363 s on 16 vCPUs (AMD EPYC).", "relaxations with a learned potential, and not DFT (90 atoms): 51 s on one shared H100.", "checks of the proposed structures with the learned potential PET-MAD and D3(BJ) (90 atoms): 27 s on 8 vCPUs (AMD EPYC).", "single points of a molecule or a capped cluster in HSE06-D3(BJ), ωB97M-V, r²SCAN+rVV10, in a triple-zeta basis, in PySCF, 5 runs (3 to 26 atoms): 12 to 251 s each on 8 vCPUs (AMD EPYC).", "CCSD(T) of a molecule or a capped cluster in a triple-zeta basis, with MP2 in a quadruple-zeta one, in PySCF, 4 runs (23 to 26 atoms): 486 to 864 s each on 16 vCPUs (AMD EPYC, Intel Xeon).", "CCSD(T) of a molecule or a capped cluster in a triple-zeta basis, with MP2 in a quadruple-zeta one, in PySCF (3 atoms): 6 s on 8 vCPUs (AMD EPYC)."]}